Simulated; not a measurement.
{"formula": "K2TcI2Cl4", "space_group": "C2/m", "property": "effective masses", "method": {"name": "r²SCAN+rVV10 without spin–orbit coupling or phonons, as the bare bands' conductivity masses, averaged over each edge's carriers at 300 K", "program": "The DFT code and BoltzTraP2 26.3.1"}, "notes": ["A carrier's mass is the harmonic mean over directions.", "The distance to the next band is the least at one k-point, among the states within 0.1 eV of the edge.", "Spin–orbit coupling on its heavy atoms can change the masses markedly.", "The moments are held in their order, which a real crystal may have lost at 300 K. Another order, even of nearly the same energy, can halve or double a heavy mass.", "The remaining notes are on the crystal's structure and ground state.", "Without a U, the gap in r²SCAN+rVV10 of a compound with moments on an open d shell can be several times too narrow.", "With spin–orbit coupling a gap in r²SCAN+rVV10 is usually too narrow, so it needn't be nearer the real one than the gap without.", "r²SCAN+rVV10 can choose the wrong magnetic order, or give one to a crystal that really has none."], "caution": "Some of these results are doubtful; see the notes after them.", "structure": {"cell": {"a": 12.446, "b": 7.162, "c": 7.478, "beta": 124.71}, "sites": [["K", "4i", 0.2526, 0, 0.7955], ["Tc", "2a", 0, 0, 0], ["I", "4i", 0.2609, 0, 0.3308], ["Cl", "8j", 0.0369, 0.233, 0.8164]], "relaxed_in": "r²SCAN+rVV10", "starting_structure": "a calculated one from the Alexandria database"}, "values": {"electron_mass_mₑ": 6.3, "electron_masses_by_direction_mₑ": {"at 26° from [101]": 4.3, "along b": 7.4, "at 6° from [10−1]": 9.3}, "electron_density_of_states_mass_mₑ": 4.0, "effective_density_of_conduction_states_at_300_K_per_cm3": 2e+20, "distance_to_the_next_conduction_band_of_its_spin_eV": 0.01, "hole_mass_mₑ": 3.1, "hole_masses_by_direction_mₑ": {"at 25° from [101]": 1.6, "along b": 5.0, "at 8° from [10−1]": 6.6}, "hole_density_of_states_mass_mₑ": 3.6, "effective_density_of_valence_states_at_300_K_per_cm3": 1.7e+20, "distance_to_the_next_valence_band_of_its_spin_eV": 0.0}, "ground_state": {"method": "r²SCAN+rVV10", "program": "dft", "energy_above_hull_meV_per_atom": 18, "magnetic_order": "antiferromagnetic"}, "notes_on_the_results": {"notes": ["The magnetic cell is twice as large as the crystal's primitive cell. That folds the bands, so the next band can be the same one, brought from another wavevector."], "on_the_method": {"known_error": "We have no test on magnets or on bands as narrow as its electrons' and holes', whose masses depend strongly on the functional, and whose real carriers often hop as small polarons."}}, "run_times": {"this_property": ["r²SCAN+rVV10 single point with band energies, 5 runs (18 atoms, 72 k-points, spin-polarised): from 32 s (bands at 33 k-points) to 2.0 min (bands at 320 k-points) on 16 vCPUs (Intel Xeon), summing to 7.3 min.", "BoltzTraP2, band interpolation and Boltzmann transport (18 atoms, 22 bands, 493 irreducible k-points): 8 s on 4 vCPUs (Intel Xeon).", "Together these used 2.0 vCPU-hours."]}}